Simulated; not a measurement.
{"formula": "Sc3Rh3Ge2As", "space_group": "P-62m", "property": "plasma frequency and Fermi velocity", "method": {"name": "r²SCAN", "program": "The DFT code and BoltzTraP2 26.3.1", "known_error": "In our tests on 28 metals, its plasma frequencies missed the measured ones by 13% in the median and were mostly too high, most of all in the magnets Fe and FeSn, at 1.7 and 2.6 times the measured."}, "notes": ["BoltzTraP2 interpolated the bands from 126 irreducible k-points. The sums over the Fermi surface are at 300 K, without spin–orbit coupling. The plasma frequency is Drude's, unscreened. All electrons are taken to have one mean free path λ, which isn't calculated. Correlations that make electrons heavier are left out."], "caution": "Some of these results are doubtful; see the notes after them.", "structure": {"cell": {"a": 6.618, "c": 3.897}, "sites": [["Sc", "3f", 0.4198, 0, 0], ["Rh", "3g", 0.7558, 0, 0.5], ["Ge", "2d", "1/3", "2/3", 0.5], ["As", "1a", 0, 0, 0]], "relaxed_in": "r²SCAN", "starting_structure": "a calculated one from the Open Quantum Materials Database"}, "values": {"plasma_frequency_eV": 3.6, "rms_fermi_velocity_1e5_m_per_s": 4.57, "resistivity_times_mean_free_path_1e-16_ohm_m2": 19.3, "lowest_plasma_frequency_eV": 1.65, "highest_plasma_frequency_eV": 5.78, "resistivity_times_mean_free_path_along_best_axis_1e-16_ohm_m2": 7.95, "resistivity_times_mean_free_path_along_worst_axis_1e-16_ohm_m2": 66.9}, "ground_state": {"method": "r²SCAN", "program": "dft", "energy_above_hull_meV_per_atom": 64, "magnetic_order": "none"}, "notes_on_the_results": {"notes": ["The plasma frequency is 1.65 eV in the ab plane and 5.78 along c, with a root mean square of 3.60. On their own k-mesh, these sums have 0.39 states per eV and atom at the Fermi level.", "The resistivity times λ is 66.9 × 10⁻¹⁶ Ω m² in the ab plane and 7.95 along c, with a harmonic mean of 19.3.", "Its free electrons move almost only along one direction. Such a metal often opens a gap by a Peierls distortion, which needs a larger cell or less symmetry than the relaxation allows."]}, "run_times": {"this_property": ["r²SCAN single point with band energies, 2 runs (9 atoms, 360 k-points): 25 s (bands at 56 k-points) and 34 s (bands at 126 k-points) on 4 vCPUs (AMD EPYC).", "r²SCAN single point with band energies (9 atoms, 360 k-points, bands at 320 k-points): 25 s on 16 vCPUs (AMD EPYC).", "BoltzTraP2, band interpolation and Boltzmann transport, 2 runs (9 atoms, 6 bands): 3 s (56 irreducible k-points) and 3 s (126 irreducible k-points) on 4 vCPUs (AMD EPYC).", "Together these used 11 vCPU-minutes."]}}